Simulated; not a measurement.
{"formula": "Ca5Co3Si4O16", "space_group": "P-1", "property": "band gap", "method": {"name": "HSE06, without phonons or spin–orbit coupling", "program": "dft", "known_error": "In our tests on 44 magnetic insulators of 3d metals, HSE06 missed the measured gap, mostly an edge of absorption, by 0.7 eV on average, and was usually too wide."}, "notes": ["The least direct gap is taken within one spin.", "HSE06's band edges were sought on its k-mesh, at points where the ground state's bands lie at or near their edges, and where its own levels pointed to a narrower gap. So a place that symmetry doesn't fix is usually taken from those bands, and is only rough.", "Excitations within a partly filled d shell can absorb light far below this gap.", "Coordinates of k are in the reciprocal axes of the conventional cell.", "The remaining notes are on the crystal's structure and ground state.", "r²SCAN+U can choose the wrong magnetic order, or give one to a crystal that really has none."], "caution": "The crystal's structure or ground state is in some doubt; see the notes after the results.", "structure": {"cell": {"a": 4.889, "b": 6.479, "c": 11.151, "alpha": 88.94, "beta": 89.1, "gamma": 89.34}, "sites": [["Ca", "1a", 0, 0, 0], ["Ca", "2i", 0.0204, 0.743, 0.7189], ["Ca", "2i", 0.4822, 0.7529, 0.2269], ["Co", "1c", 0, 0.5, 0], ["Co", "1f", 0.5, 0, 0.5], ["Co", "1h", 0.5, 0.5, 0.5], ["Si", "2i", 0.087, 0.2484, 0.5808], ["Si", "2i", 0.4199, 0.2684, 0.09], ["O", "2i", 0.2185, 0.4482, 0.6464], ["O", "2i", 0.2173, 0.0451, 0.6493], ["O", "2i", 0.246, 0.7499, 0.4241], ["O", "2i", 0.2473, 0.2499, 0.449], ["O", "2i", 0.2484, 0.73, 0.9116], ["O", "2i", 0.2701, 0.4659, 0.1544], ["O", "2i", 0.2863, 0.2682, 0.9548], ["O", "2i", 0.2977, 0.0618, 0.1583]], "relaxed_in": "r²SCAN+U (U = 2.3 eV on Co)", "starting_structure": "a calculated one from the Materials Project"}, "values": {"band_gap_eV": 4.58, "gap_type": "indirect", "valence_top_at": "zone-boundary point k = (0.5, 0.5, 0)", "conduction_bottom_at": "Γ", "least_direct_gap_eV": 4.72, "least_direct_gap_at": "near k = (0.5, 0.33, 0.5)", "sizes_of_the_largest_moments_within_atomic_spheres_μB": {"Co": 2.65}}, "ground_state": {"method": "r²SCAN+U", "program": "dft", "energy_above_hull_meV_per_atom": 0, "band_gap_eV": 3.48, "magnetic_order": "ferromagnetic", "kind_of_order_is_decided_in_this_method": false}, "notes_on_the_results": {"notes": ["Both edges belong to the minority spin.", "The remaining notes are on the crystal's structure and ground state.", "The magnetic order is undecided, since the lowest states are too close to rank with confidence.", "The gap depends on the order: in r²SCAN+U and on the same k-points, another state, with opposed spins and no net moment, has a gap that is 0.10 eV wider."]}, "run_times": {"this_property": ["HSE06 single point with band energies (28 atoms, 18 k-points, bands at 8 k-points, spin-polarised): 73 s on 16 vCPUs (Intel Xeon 6975P-C)."]}}